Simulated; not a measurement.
{"formula": "TiNbCu4", "space_group": "Immm", "property": "plasma frequency and Fermi velocity", "method": {"name": "r²SCAN", "program": "The DFT code and BoltzTraP2 26.3.1", "known_error": "In our tests on 28 metals, its plasma frequencies missed the measured ones by 13% in the median and were mostly too high, most of all in the magnets Fe and FeSn, at 1.7 and 2.6 times the measured."}, "notes": ["BoltzTraP2 interpolated the bands from 1106 irreducible k-points. The sums over the Fermi surface are at 300 K, without spin–orbit coupling. The plasma frequency is Drude's, unscreened. All electrons are taken to have one mean free path λ, which isn't calculated. Correlations that make electrons heavier are left out."], "structure": {"cell": {"a": 4.245, "b": 5.078, "c": 7.363}, "sites": [["Ti", "2a", 0, 0, 0], ["Nb", "2d", 0.5, 0, 0.5], ["Cu", "8l", 0, 0.2507, 0.3333]], "relaxed_in": "r²SCAN", "starting_structure": "a calculated one from the Alexandria database"}, "values": {"plasma_frequency_eV": 4.45, "rms_fermi_velocity_1e5_m_per_s": 4.95, "resistivity_times_mean_free_path_1e-16_ohm_m2": 13.3, "lowest_plasma_frequency_eV": 3.43, "highest_plasma_frequency_eV": 5.97, "resistivity_times_mean_free_path_along_best_axis_1e-16_ohm_m2": 8.47, "resistivity_times_mean_free_path_along_worst_axis_1e-16_ohm_m2": 19.0}, "ground_state": {"method": "r²SCAN", "program": "dft", "energy_above_hull_meV_per_atom": 5, "magnetic_order": "none"}, "notes_on_the_results": {"notes": ["The plasma frequency is 5.97 eV along b, 3.47 along a and 3.43 along c, with a root mean square of 4.45. On their own k-mesh, these sums have 0.41 states per eV and atom at the Fermi level.", "The resistivity times λ is 8.47 × 10⁻¹⁶ Ω m² along b, 18.3 along a and 19.0 along c, with a harmonic mean of 13.3."]}, "run_times": {"this_property": ["r²SCAN single point with band energies, 3 runs (6 atoms, 576 k-points): from 17 s (bands at 188 k-points) to 25 s (bands at 320 k-points) on 4 vCPUs (AMD EPYC), summing to 64 s.", "r²SCAN single point with band energies, 2 runs (6 atoms, 576 k-points): 9 s (bands at 463 k-points) and 11 s (bands at 1,106 k-points) on 16 vCPUs (AMD EPYC).", "BoltzTraP2, band interpolation and Boltzmann transport, 3 runs (6 atoms, 4 bands): from 6 s (463 irreducible k-points) to 10 s (1,106 irreducible k-points) on 4 vCPUs (AMD EPYC), summing to 23 s.", "Together these used 11 vCPU-minutes."]}}